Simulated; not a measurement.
{"formula": "Au14GeSb", "space_group": "Amm2", "property": "Mössbauer parameters", "of": {"nucleus": "197Au"}, "method": {"name": "r²SCAN", "program": "dft", "known_error": "Those of linear gold(I) were 11 to 38% too small, and those of square-planar gold(III) up to 1.9 mm/s off, most of all where the measured one is near zero."}, "notes": ["Spin–orbit coupling is left out, which can move the gradients at and beside Au and Sb. In our tests it moved some heavy elements' by next to nothing, and Bi's in Bi₂Se₃ by over half."], "caution": "Some of these results are doubtful; see the notes after them.", "structure": {"cell": {"a": 9.628, "b": 5.926, "c": 10.124}, "sites": [["Au", "2a", 0, 0, 0.0009], ["Au", "2a", 0, 0, 0.5], ["Au", "4c", 0.2452, 0, 0.6684], ["Au", "4c", 0.2513, 0, 0.1671], ["Au", "4d", 0, 0.2476, 0.2488], ["Au", "4e", 0.5, 0.246, 0.7496], ["Au", "8f", 0.2458, 0.2471, 0.9171], ["Ge", "2b", 0.5, 0, 0.0073], ["Sb", "2b", 0.5, 0, 0.4963]], "relaxed_in": "r²SCAN", "starting_structure": "a calculated one from the Alexandria database"}, "values": {"sites": {"Au1": {"isomer_shift_mm_per_s": null, "quadrupole_splitting_mm_per_s": -0.12, "Vzz_1e21_V_per_m2": -1.04, "asymmetry": 0.6, "Vzz_axis": "along a"}, "Au2": {"isomer_shift_mm_per_s": null, "quadrupole_splitting_mm_per_s": -0.17, "Vzz_1e21_V_per_m2": -1.57, "asymmetry": 0.04, "Vzz_axis": "along a"}, "Au3": {"isomer_shift_mm_per_s": null, "quadrupole_splitting_mm_per_s": 0.54, "Vzz_1e21_V_per_m2": 4.64, "asymmetry": 0.75, "Vzz_axis": "towards a neighbouring Sb"}, "Au4": {"isomer_shift_mm_per_s": null, "quadrupole_splitting_mm_per_s": 0.46, "Vzz_1e21_V_per_m2": 4.18, "asymmetry": 0.52, "Vzz_axis": "towards a neighbouring Ge"}, "Au5": {"isomer_shift_mm_per_s": null, "quadrupole_splitting_mm_per_s": -0.1, "Vzz_1e21_V_per_m2": -0.84, "asymmetry": 0.74, "Vzz_axis": "at 40° to its shortest bond (to Au)"}, "Au6": {"isomer_shift_mm_per_s": null, "quadrupole_splitting_mm_per_s": 0.9, "Vzz_1e21_V_per_m2": 7.91, "asymmetry": 0.7, "Vzz_axis": "along c"}, "Au7": {"isomer_shift_mm_per_s": null, "quadrupole_splitting_mm_per_s": 0.6, "Vzz_1e21_V_per_m2": 5.26, "asymmetry": 0.65, "Vzz_axis": "at 49° to its shortest bond (to Au)"}}}, "ground_state": {"method": "r²SCAN", "program": "dft", "energy_above_hull_meV_per_atom": 84, "magnetic_order": "none"}, "notes_on_the_results": {"notes": ["The parameters are for atoms at rest. Velocities are for the γ ray of 77.3 keV. The splitting has the sign of eQVzz, for the ground level's tabulated quadrupole moment Q of +547 mb (Stone, IAEA, INDC(NDS)-0833, 2021). A site's number counts its element's sites in the structure's order.", "At Au1 the isomer shift comes out as −1.08 mm/s.", "At Au1, a coarser mesh of k-points changes the quadrupole splitting by 0.01 mm/s.", "At Au2 the isomer shift comes out as −1.14 mm/s.", "At Au2, a coarser mesh of k-points changes the quadrupole splitting by 0.02 mm/s.", "At Au3 the isomer shift comes out as −0.91 mm/s.", "At Au4 the isomer shift comes out as −0.91 mm/s.", "At Au5 the isomer shift comes out as −1.00 mm/s.", "At Au5, a coarser mesh of k-points changes the quadrupole splitting by 0.01 mm/s.", "At Au6 the isomer shift comes out as +0.27 mm/s.", "At Au6, a coarser mesh of k-points changes the quadrupole splitting by 0.05 mm/s.", "At Au7 the isomer shift comes out as −0.57 mm/s.", "By Löwdin's projections in the DFT code, Au3's d orbitals hold 9.77 electrons, and dxy + dx²−y² − (dxz + dyz)/2 − dz² is +0.02, with z along the axis of Vzz; Au6's d orbitals hold 9.72 electrons, and dxy + dx²−y² − (dxz + dyz)/2 − dz² is +0.05, with z along the axis of Vzz; Au7's d orbitals hold 9.75 electrons, and dxy + dx²−y² − (dxz + dyz)/2 − dz² is +0.02, with z along the axis of Vzz. These counts move charge from anions to cations, so they compare only between sites with like neighbours, and to about 0.03 electron. A positive imbalance makes Vzz more positive, but uneven p orbitals, which aren't counted, often outweigh it.", "The isomer shift is against a source in Pt, from the density at the nucleus by a straight line that is fitted to the measured shifts of 12 sites. It misses those by nearly a fifth of their range, so the shift isn't given as a value."]}, "run_times": {"this_property": ["r²SCAN single point with electric field gradients (16 atoms, 640 k-points): 3.4 min on 4 vCPUs (Intel Xeon).", "r²SCAN single point with electric field gradients on a coarser k-mesh as a check (16 atoms, 375 k-points): 3.0 min on 4 vCPUs (Intel Xeon).", "r²SCAN single point (16 atoms, 864 k-points): 1.8 min on 16 vCPUs (Intel Xeon).", "Together these used 55 vCPU-minutes."]}}